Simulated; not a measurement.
{"formula": "Sc2ZrGa9", "space_group": "P4/mmm", "property": "plasma frequency and Fermi velocity", "method": {"name": "r²SCAN", "program": "The DFT code and BoltzTraP2 26.3.1", "known_error": "In our tests on 28 metals, its plasma frequencies missed the measured ones by 13% in the median and were mostly too high, most of all in the magnets Fe and FeSn, at 1.7 and 2.6 times the measured."}, "notes": ["BoltzTraP2 interpolated the bands from 12342 irreducible k-points. The sums over the Fermi surface are at 300 K, without spin–orbit coupling. The plasma frequency is Drude's, unscreened. All electrons are taken to have one mean free path λ, which isn't calculated. Correlations that make electrons heavier are left out."], "structure": {"cell": {"a": 4.082, "c": 12.2}, "sites": [["Sc", "2g", 0, 0, 0.333], ["Zr", "1a", 0, 0, 0], ["Ga", "1c", 0.5, 0.5, 0], ["Ga", "2e", 0, 0.5, 0.5], ["Ga", "2h", 0.5, 0.5, 0.3337], ["Ga", "4i", 0, 0.5, 0.1693]], "relaxed_in": "r²SCAN", "starting_structure": "a calculated one from the Alexandria database"}, "values": {"plasma_frequency_eV": 6.24, "rms_fermi_velocity_1e5_m_per_s": 8.51, "resistivity_times_mean_free_path_1e-16_ohm_m2": 11.7, "lowest_plasma_frequency_eV": 6.19, "highest_plasma_frequency_eV": 6.26, "resistivity_times_mean_free_path_along_best_axis_1e-16_ohm_m2": 11.5, "resistivity_times_mean_free_path_along_worst_axis_1e-16_ohm_m2": 12.0}, "ground_state": {"method": "r²SCAN", "program": "dft", "energy_above_hull_meV_per_atom": 9, "magnetic_order": "none"}, "notes_on_the_results": {"notes": ["The plasma frequency is 6.26 eV in the ab plane and 6.19 along c, with a root mean square of 6.24. On their own k-mesh, these sums have 0.35 states per eV and atom at the Fermi level.", "The resistivity times λ is 11.5 × 10⁻¹⁶ Ω m² in the ab plane and 12.0 along c, with a harmonic mean of 11.7."]}, "run_times": {"this_property": ["r²SCAN single point with band energies (12 atoms, 256 k-points, bands at 50 k-points): 18 s on 4 vCPUs (AMD EPYC).", "r²SCAN single point with band energies, 19 runs (12 atoms, 256 k-points): from 10 s (bands at 112 k-points) to 67 s (bands at 2,057 k-points) on 16 vCPUs (AMD EPYC), summing to 11 min.", "BoltzTraP2, band interpolation and Boltzmann transport, 5 runs (12 atoms, 6 bands): from 12 s (270 irreducible k-points) to 33 s (1,656 irreducible k-points) on 4 vCPUs (AMD EPYC), summing to 92 s.", "BoltzTraP2, band interpolation and Boltzmann transport, 2 runs (12 atoms, 6 bands): 2.0 min (4,416 irreducible k-points) and 19 min (12,342 irreducible k-points) on 32 vCPUs (AMD EPYC).", "Together these used 14 vCPU-hours."]}}